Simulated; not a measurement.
{"formula": "DyPS4", "space_group": "I4_1/acd", "property": "point defect", "of": {"defect": "Er on Dy's site", "site": ["Dy", "8b", 0, 0.25, 0.125]}, "method": {"name": "r²SCAN supercell at one k-point, searched from several starting structures in PBEsol, corrected for its size, and set against HSE06's band edges, with the 4f electrons of Er held in the core, as many as Er³⁺ has", "program": "VASP 6.6.1, with our DFT code for the band edges and the permittivity, and pydefect 0.10.1 for the correction", "known_error": "This sort of defect wasn't checked systematically, but donors' levels deeper than 0.1 eV were 0.4 eV from measured ones on average, and anion vacancies' 0.6 eV; any level at which the 4f shell of Er gains or loses an electron is missing, and so is any charge that needs one; formation energies were 0.5 eV off for Schottky and Frenkel pairs, nearly all in halides, and a like calculation of neutral oxygen vacancies was 0.8 eV off."}, "notes": ["Aligned by the mean electrostatic potential, HSE06's valence-band top lies 0.41 eV below r²SCAN's, and its conduction-band bottom 0.22 eV above r²SCAN's, whose gap is 2.58 eV with the supercell's settings. The 4f electrons of Dy are held in the core, so any band edge, level or trapping that they would bring is left out. Unless it is said below, a deep level stays put while those edges move, so its depth changes by that edge's shift.", "The 4f electrons of Er are held in the core, so any band edge, level or trapping that they would bring is left out.", "An electron that might trap itself beside it wasn't sought. Only the nearest neighbours are listed, so longer bonds may be left out. HSE06 often makes so wide a gap too narrow, by a few tenths of an eV or, in the widest, by over 2 eV, so levels may lie further from one edge or both than is given, and one just inside the true gap may be missed. The edges' error also passes into the formation energies of charged states, and of those with a shallow or localised carrier.", "The remaining notes are on the crystal's structure and ground state.", "Dy is calculated as trivalent, with its 4f electrons held in the core, so their moment and levels are left out. Its PAW file is pslibrary's, regenerated with an added f projector that was set by agreement with VASP.", "The gap in r²SCAN is usually too narrow, but the 4f levels that are left out, above all Pr's and Tb's, can really lie inside a wide gap, and make the real one narrower still."], "caution": "Some of these results are doubtful; see the notes after them.", "structure": {"origin_choice": 2, "cell": {"a": 10.723, "c": 19.05}, "sites": [["Dy", "8a", 0, 0.25, 0.375], ["Dy", "8b", 0, 0.25, 0.125], ["P", "16e", 0.0376, 0, 0.25], ["S", "32g", 0.0661, 0.0042, 0.8394], ["S", "32g", 0.0878, 0.1134, 0.0033]], "relaxed_in": "r²SCAN", "starting_structure": "a measured one from the Crystallography Open Database"}, "values": {"host_band_gap_eV": 3.21, "stable_charges": [0], "further_charges_may_be_stable": true, "transition_levels": [], "formation_energy_with_fermi_level_at_valence_band_top_eV": {"0": 0.08}, "formation_energy_with_fermi_level_in_mid_gap_eV": 0.08, "growth_for_these_energies": {"favours_the_defect": "most", "chemical_potentials_from_elements_at_0_K_eV": {"Er": -5.26, "Dy": -5.32}, "in_equilibrium_with": ["solid ErPS₄ (structure by analogy)"]}}, "ground_state": {"method": "r²SCAN", "program": "our DFT code", "energy_above_hull_meV_per_atom": 0, "magnetic_order_without_4f_moments": "none"}, "notes_on_the_results": {"notes": ["Charges from +2 to −2 were calculated, in a supercell of 48 atoms whose images lie 10.7 Å apart. There, at one mean-value k-point, away from Γ, VASP relaxed 17 defect structures with PBEsol, and then, with r²SCAN, the best at each charge that the defect held. A relaxation stops, often at its first step in the second functional, once it is predicted to gain under 4 meV more in the first or 8 meV in the second, and that gain is counted. One that runs out of steps may have up to 50 meV left. The size correction (after Kumagai and Oba) uses a static permittivity of 10.3 to 11.7 by axis. Of two sites it is on the one that is lowest at a charge of 0, by 0.00 eV in PBEsol. Its other charges were started only there, and on another site its levels may differ.", "At a charge of 0, it has 8 S at 2.89 Å, where Dy had 8 S at 2.90 Å. At a charge of −2, it has 8 S at 2.59 to 3.01 Å, where Dy had 8 S at 2.90 Å. At a charge of +1 the defect has the localised hole. It is shared by two S, which close from 3.46 to 2.98 Å and hold 37% of its orbital each.", "The following capture's numbers are only for information, and aren't settled, since the energy of one of its two charges isn't. At a charge of +1 the defect can capture an electron from the conduction-band bottom, which frees 2.98 eV. The atoms then move, by 4.6 amu^½ Å in mass-weighted distance, and give 0.76 eV to phonons, so the emission peaks at 2.22 eV. Of that relaxation, 0.16 eV is the correction for the cell's size, mostly for the ions' polarisation beyond it. The motion and its forces are only those within the cell. By the forces that set off that motion, the phonons' mean energy is 36 meV, and so the Huang–Rhys factor is 21. That makes the band 0.39 eV wide at half its height in the cold, and 0.50 eV at 300 K. The two states' parabolas cross 1.6 eV up, which is the classical barrier to capture without light. Any error in HSE06's gap passes into these energies.", "These further numbers aren't settled. With a calculated band mass of 1.1 free-electron masses, a hydrogen-like model would bind the hole at a charge of −1 by roughly 0.51 eV, though it doesn't hold for so tight an orbit.", "At a charge of −2, but for the move of the conduction-band bottom to HSE06's, electrons are bound hardly more deeply than in the perfect crystal, if at all, and may lie on the host. So that charge isn't counted. A hole traps itself beside it by 0.23 eV, and in the perfect crystal by 0.19 eV, so the defect hardly binds it, and the energy and levels at a charge of +1 aren't counted. Whether a charge more negative than 0 is stable isn't known, since that turns on an energy that this method can't give.", "These numbers aren't settled, and are only for information. With the Fermi level at the valence-band top, the formation energy came out at −0.15 eV at a charge of +1 and 5.98 eV at −2. A localised carrier's energy is from an orbital of the distorted cell without it, and moves with its band edge from r²SCAN to HSE06. Counted from the valence-band top, the runs put the level (+1/0) at 0.23 eV and the level (0/−2) at 2.95 eV."]}, "run_times": {"this_property": ["Our DFT code, r²SCAN single point (48 atoms, 16 k-points): 21 s on 4 vCPUs (Intel Xeon).", "Our DFT code, HSE06 single point with band energies (48 atoms, 2×2×2 k-mesh, bands at 2 k-points): 3.8 min on 32 vCPUs (AMD EPYC).", "Our DFT code, r²SCAN single point with band energies (48 atoms, 16 k-points, bands at 4 k-points): 16 s on 16 vCPUs (AMD EPYC).", "Our DFT code, r²SCAN DFPT Γ-point phonons, permittivity and Born charges with their ground state (48 atoms, 16 k-points, 16-point k-mesh for the field's response in a reduced basis): 17 min on 32 vCPUs (AMD EPYC).", "pydefect, finite-size charge corrections, 21 runs: 2 to 4 s each on 4 vCPUs, summing to 46 s.", "Its runs, timed or not, include those on the perfect crystal, and any on an element, but not those behind its hull of competing phases."]}}